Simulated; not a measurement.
{"formula": "La2Au4GeSi3", "space_group": "P-4m2", "property": "Mössbauer parameters", "of": {"nucleus": "197Au"}, "method": {"name": "r²SCAN", "program": "dft", "known_error": "Those of linear gold(I) were 11 to 38% too small, and those of square-planar gold(III) up to 1.9 mm/s off, most of all where the measured one is near zero."}, "notes": ["Spin–orbit coupling is left out, which can move the gradients at and beside Au. In our tests it moved some heavy elements' by next to nothing, and Bi's in Bi₂Se₃ by over half.", "The line was fitted to shifts from −1.47 to +2.45 mm/s, so one outside that range may be further off."], "caution": "Some of these results are doubtful; see the notes after them.", "structure": {"cell": {"a": 4.44, "c": 10.182}, "sites": [["La", "2g", 0, 0.5, 0.2496], ["Au", "1a", 0, 0, 0], ["Au", "1b", 0.5, 0.5, 0], ["Au", "2g", 0, 0.5, 0.6291], ["Ge", "1c", 0.5, 0.5, 0.5], ["Si", "1d", 0, 0, 0.5], ["Si", "2g", 0, 0.5, 0.8706]], "relaxed_in": "r²SCAN", "starting_structure": "a calculated one from the Alexandria database"}, "values": {"sites": {"Au1": {"isomer_shift_mm_per_s": null, "quadrupole_splitting_mm_per_s": -1.84, "Vzz_1e21_V_per_m2": -17.4, "asymmetry": 0, "Vzz_axis": "along c"}, "Au2": {"isomer_shift_mm_per_s": null, "quadrupole_splitting_mm_per_s": -1.82, "Vzz_1e21_V_per_m2": -17.1, "asymmetry": 0, "Vzz_axis": "along c"}, "Au3": {"isomer_shift_mm_per_s": null, "quadrupole_splitting_mm_per_s": -0.77, "Vzz_1e21_V_per_m2": -6.84, "asymmetry": 0.62, "Vzz_axis": "along c (towards a neighbouring Si)"}}}, "ground_state": {"method": "r²SCAN", "program": "dft", "energy_above_hull_meV_per_atom": 20, "magnetic_order": "none"}, "notes_on_the_results": {"notes": ["The parameters are for atoms at rest. Velocities are for the γ ray of 77.3 keV. The splitting has the sign of eQVzz, for the ground level's tabulated quadrupole moment Q of +547 mb (Stone, IAEA, INDC(NDS)-0833, 2021). A site's number counts its element's sites in the structure's order.", "At Au1 the isomer shift comes out as +2.76 mm/s.", "At Au2 the isomer shift comes out as +2.78 mm/s.", "At Au3 the isomer shift comes out as +3.93 mm/s.", "At Au3, a coarser mesh of k-points changes the quadrupole splitting by 0.04 mm/s.", "By Löwdin's projections in the DFT code, Au1's d orbitals hold 9.56 electrons, and dxy + dx²−y² − (dxz + dyz)/2 − dz² is +0.02, with z along the axis of Vzz; Au2's d orbitals hold 9.56 electrons, and dxy + dx²−y² − (dxz + dyz)/2 − dz² is +0.02, with z along the axis of Vzz; Au3's d orbitals hold 9.48 electrons, and dxy + dx²−y² − (dxz + dyz)/2 − dz² is +0.02, with z along the axis of Vzz. These counts move charge from anions to cations, so they compare only between sites with like neighbours, and to about 0.03 electron. A positive imbalance makes Vzz more positive, but uneven p orbitals, which aren't counted, often outweigh it.", "The isomer shift is against a source in Pt, from the density at the nucleus by a straight line that is fitted to the measured shifts of 12 sites. It misses those by nearly a fifth of their range, so the shift isn't given as a value."]}, "run_times": {"this_property": ["r²SCAN single point with electric field gradients (10 atoms, 1,960 k-points): 2.2 min on 4 vCPUs (Intel Xeon).", "r²SCAN single point with electric field gradients on a coarser k-mesh as a check (10 atoms, 968 k-points): 2.3 min on 4 vCPUs (Intel Xeon).", "r²SCAN single point (10 atoms, 432 k-points): 31 s on 4 vCPUs (AMD EPYC).", "Together these used 20 vCPU-minutes."]}}